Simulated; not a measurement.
{"formula": "La8RuRh2Pd", "space_group": "P2/m", "property": "plasma frequency and Fermi velocity", "method": {"name": "r²SCAN", "program": "The DFT code and BoltzTraP2 26.3.1", "known_error": "In our tests on 28 metals, its plasma frequencies missed the measured ones by 13% in the median and were mostly too high, most of all in the magnets Fe and FeSn, at 1.7 and 2.6 times the measured."}, "notes": ["BoltzTraP2 interpolated the bands from 2896 irreducible k-points. The sums over the Fermi surface are at 300 K, without spin–orbit coupling. The plasma frequency is Drude's, unscreened. All electrons are taken to have one mean free path λ, which isn't calculated. Correlations that make electrons heavier are left out."], "structure": {"cell": {"a": 6.812, "b": 8.571, "c": 6.843, "beta": 90.18}, "sites": [["La", "2m", 0.2743, 0, 0.6712], ["La", "2n", 0.2828, 0.5, 0.6608], ["La", "4o", 0.2247, 0.2392, 0.1677], ["Ru", "1a", 0, 0, 0], ["Rh", "2l", 0.5, 0.2503, 0.5], ["Pd", "1b", 0, 0.5, 0]], "relaxed_in": "r²SCAN", "starting_structure": "a calculated one from the Alexandria database"}, "values": {"plasma_frequency_eV": 2.46, "rms_fermi_velocity_1e5_m_per_s": 2.92, "resistivity_times_mean_free_path_1e-16_ohm_m2": 25.6, "lowest_plasma_frequency_eV": 2.37, "highest_plasma_frequency_eV": 2.58, "resistivity_times_mean_free_path_along_best_axis_1e-16_ohm_m2": 23.3, "resistivity_times_mean_free_path_along_worst_axis_1e-16_ohm_m2": 28.2}, "ground_state": {"method": "r²SCAN", "program": "dft", "energy_above_hull_meV_per_atom": 53, "magnetic_order": "none"}, "notes_on_the_results": {"notes": ["The plasma frequency is 2.58 eV at 17° from [10−1], 2.44 at 17° from [101] and 2.37 along b, with a root mean square of 2.46. On their own k-mesh, these sums have 0.90 states per eV and atom at the Fermi level.", "The resistivity times λ is 23.3 × 10⁻¹⁶ Ω m² at 22° from [10−1], 25.9 at 22° from [101] and 28.2 along b, with a harmonic mean of 25.6."]}, "run_times": {"this_property": ["r²SCAN single point with band energies, 11 runs (12 atoms, 108 k-points): from 25 s (bands at 65 k-points) to 1.7 min (bands at 320 k-points) on 16 vCPUs, summing to 9.3 min.", "BoltzTraP2, band interpolation and Boltzmann transport, 5 runs (12 atoms, 9 bands): from 3 s (65 irreducible k-points) to 70 s (2,896 irreducible k-points) on 4 vCPUs (AMD EPYC), summing to 91 s.", "Together these used 2.6 vCPU-hours."]}}